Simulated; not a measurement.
{"formula": "Cu2WO4", "space_group": "P-1", "property": "Seebeck coefficient against doping and temperature", "of": {"carriers": "electrons"}, "method": {"name": "Boltzmann equation at a constant relaxation time, on r²SCAN's bands with spin–orbit coupling", "program": "The DFT code and BoltzTraP2 26.3.1", "known_error": "In our only tests with gaps over 1 eV in r²SCAN, on three oxides and TiCoSb, whose gaps reach 2.2 eV, it fell short of all 14 measured coefficients, typically by a third."}, "notes": ["BoltzTraP2 interpolated the bands from 120 k-points that symmetry leaves distinct, and misses further points near the edges by about 2 meV.", "Each mass is that of one parabolic band with as many electrons and the same conductivity or Seebeck coefficient. Those are of the electrons alone, and count the undoped crystal's own among them.", "The values without an axis are for grains of all orientations side by side. In so low a symmetry the axes are the conductivity's principal ones, which are found anew at each doping and temperature.", "While one sign of carrier conducts, the coefficient depends on how the relaxation time changes with energy, and not on its length. The second set of values has scattering in proportion to the density of states, which in doped crystals missed measurements by more, nearly always falling short, and sometimes had the wrong sign.", "Doping only moves the Fermi level in the static crystal's bands, which is crude at 10²¹ per cm³. Phonon drag and polarons are left out, and whether the crystal can be so doped or so heated isn't calculated.", "The remaining notes are on the crystal's structure and ground state.", "r²SCAN binds monovalent Cu in oxides too weakly against divalent Cu and the metal, by about 0.1 eV for each Cu atom in our test against measurement. So it makes Cu₂O unstable against CuO and Cu, though the real one is stable.", "r²SCAN puts Cu's and Ag's filled d levels too high, so such a compound's gap is typically 0.8 to 1.5 eV too narrow, and can close."], "caution": "Some of these results are doubtful; see the notes after them.", "structure": {"cell": {"a": 5.861, "b": 7.891, "c": 8.141, "alpha": 110.18, "beta": 95.09, "gamma": 92.99}, "sites": [["Cu", "1a", 0, 0, 0], ["Cu", "1b", 0, 0, 0.5], ["Cu", "2i", 0.1282, 0.3616, 0.048], ["Cu", "2i", 0.1429, 0.2423, 0.3368], ["Cu", "2i", 0.2192, 0.7041, 0.4012], ["W", "2i", 0.3476, 0.638, 0.7748], ["W", "2i", 0.4913, 0.072, 0.82], ["O", "2i", 0.1342, 0.6644, 0.6026], ["O", "2i", 0.139, 0.5417, 0.8756], ["O", "2i", 0.2494, 0.0651, 0.6695], ["O", "2i", 0.28, 0.8216, 0.2472], ["O", "2i", 0.2921, 0.9226, 0.9488], ["O", "2i", 0.4196, 0.287, 0.0085], ["O", "2i", 0.4341, 0.1735, 0.2867], ["O", "2i", 0.4891, 0.4537, 0.6582]], "relaxed_in": "r²SCAN", "starting_structure": "a calculated one from the Open Quantum Materials Database"}, "values": {"net_doping_per_cm3": [1e+18, 1e+19, 1e+20, 1e+21], "seebeck_coefficient_microvolt_per_K": {"300 K": [-697, -499, -304, -127], "600 K": [-770, -572, -374, -178], "900 K": [-637, -595, -400, -200]}, "seebeck_coefficient_with_scattering_by_density_of_states_microvolt_per_K": {"300 K": [-635, -437, -246, -100], "600 K": [-744, -546, -349, -167], "900 K": [-671, -586, -390, -196]}, "seebeck_coefficient_by_axis_microvolt_per_K": {"best conducting": {"300 K": [-716, -518, -325, -154], "600 K": [-795, -597, -399, -200], "900 K": [-721, -613, -416, -214]}, "second": {"300 K": [-687, -489, -291, -92], "600 K": [-728, -530, -331, -129], "900 K": [-550, -552, -357, -156]}, "third": {"300 K": [-668, -469, -273, -104], "600 K": [-755, -557, -360, -172], "900 K": [-435, -589, -400, -204]}}, "conductivity_over_relaxation_time_1e18_per_ohm_m_s": {"300 K": [0.0058, 0.058, 0.57, 4.8], "600 K": [0.0045, 0.045, 0.45, 4.1], "900 K": [0.0056, 0.038, 0.37, 3.5]}, "conductivity_over_relaxation_time_by_axis_1e18_per_ohm_m_s": {"best conducting": {"300 K": [0.0081, 0.081, 0.8, 7.8], "600 K": [0.0077, 0.077, 0.77, 7.7], "900 K": [0.01, 0.071, 0.71, 6.9]}, "second": {"300 K": [0.0067, 0.067, 0.65, 5.0], "600 K": [0.0041, 0.041, 0.4, 3.3], "900 K": [0.0043, 0.028, 0.27, 2.3]}, "third": {"300 K": [0.0027, 0.027, 0.25, 1.7], "600 K": [0.0017, 0.017, 0.17, 1.4], "900 K": [0.0024, 0.014, 0.14, 1.2]}}, "undoped_seebeck_coefficient_microvolt_per_K": {"600 K": -551, "900 K": -430}, "undoped_seebeck_coefficient_with_scattering_by_density_of_states_microvolt_per_K": {"600 K": -726, "900 K": -536}, "undoped_seebeck_coefficient_by_axis_microvolt_per_K": {"best conducting": {"600 K": -801, "900 K": -612}, "second": {"600 K": -425, "900 K": -254}, "third": {"600 K": -113, "900 K": -132}}, "undoped_conductivity_over_relaxation_time_1e18_per_ohm_m_s": {"600 K": 4.8e-05, "900 K": 0.0036}, "undoped_conductivity_over_relaxation_time_by_axis_1e18_per_ohm_m_s": {"best conducting": {"600 K": 7e-05, "900 K": 0.0059}, "second": {"600 K": 4.6e-05, "900 K": 0.003}, "third": {"600 K": 2.7e-05, "900 K": 0.0019}}, "undoped_carriers_of_each_sign_per_cm3": {"600 K": 7700000000000000.0, "900 K": 7.3e+17}, "fermi_level_above_the_conduction_band_bottom_eV": {"300 K": [-0.15, -0.09, -0.03, 0.05], "600 K": [-0.35, -0.24, -0.11, 0.02], "900 K": [-0.55, -0.4, -0.22, -0.02]}, "conductivity_mass_in_electron_masses": {"300 K": [4.8, 4.8, 5.0, 5.8], "600 K": [6.2, 6.2, 6.3, 6.8], "900 K": [7.5, 7.5, 7.6, 8.1]}, "seebeck_mass_in_electron_masses": {"300 K": [4.9, 4.9, 4.9, 4.8], "600 K": [4.3, 4.3, 4.2, 4.0], "900 K": [3.5, 3.5, 3.5, 3.2]}, "highest_power_factor_over_relaxation_time_1e10_W_per_m_K2_s": {"300 K": 8.2, "600 K": 13, "900 K": 14}, "doping_at_that_power_factor_per_cm3": {"300 K": 6e+20, "600 K": 1e+21, "900 K": 1e+21}, "seebeck_coefficient_at_that_power_factor_microvolt_per_K": {"300 K": -162, "600 K": -181, "900 K": -200}, "gap_of_these_bands_eV": 1.24}, "ground_state": {"method": "r²SCAN", "program": "dft", "energy_above_hull_meV_per_atom": 54, "magnetic_order": "none"}, "notes_on_the_results": {"notes": ["The undoped crystal's own electrons and holes change the coefficient by 10 μV/K or more up to 10¹⁸ per cm³ at 900 K, and the second set's often at heavier doping and lower temperature too. Those values hang on the gap, and on giving electrons and holes the same relaxation time. r²SCAN usually makes a gap too narrow. HSE06 gives these bands a gap of 2.29 eV.", "The bands have a gap of 1.24 eV, against a gap of 1.30 eV without spin–orbit coupling.", "Within 0.3 eV of their bottom, the conduction bands have minima at the zone-boundary point k = (0, 0.5, 0) (one valley), at a point near k = (0.01, −0.4, 0.17) (2 valleys, 0.10 eV higher) and at the zone-boundary point k = (0.5, 0, 0) (one valley, 0.28 eV higher). Here k is in the reciprocal axes of the conventional cell. Valleys with a barrier of under 15 meV between them count as one.", "The undoped values hang on the gap, and the coefficient above all on the assumption that electrons and holes have the same relaxation time. At 600 K they hold only for a perfect crystal, since a real one's defects can outnumber so few carriers. At 600 K the coefficient can be tens of μV/K off, since the sums count no state over 18 kT from the Fermi level. At 300 K the gap is too wide for the sums to give them.", "The highest power factor is sought among the dopings of 10¹⁷ to 10²¹ per cm³ that give the coefficient the carriers' own sign, and leave the Fermi level within 0.5 eV of the gap. At 900 K it is still rising at one of those limits.", "The remaining notes are on the crystal's structure and ground state.", "The crystal's relaxation began in space group P1 with 28 atoms in the primitive cell, and ended within 0.03 Å of the higher symmetry of space group P-1.", "Learned potentials relaxed some other structures of this formula and put them higher, and DFT didn't calculate them, so one may still be lower."]}, "run_times": {"this_property": ["r²SCAN+SOC single point with band energies, 2 runs (28 atoms, 36 k-points): 49 s (bands at 87 k-points) and 1.8 min (bands at 61 k-points) on 16 vCPUs.", "BoltzTraP2, band interpolation and Boltzmann transport (28 atoms, 23 bands, 120 irreducible k-points): 5 s on 4 vCPUs (AMD EPYC).", "BoltzTraP2, band interpolation and search for valleys (28 atoms, 23 bands, 120 irreducible k-points): 2 s on 4 vCPUs (Intel Xeon).", "Together these used 42 vCPU-minutes."]}}